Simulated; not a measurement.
{"material": "amorphous La₈₀Al₁₃Hf₇ oxide", "family": "amorphous high-κ oxides", "design": {"base": "La", "second": "Hf", "second_percent": 7, "third": "Al", "third_percent": 13, "fourth": null, "fourth_percent": 0, "nitrogen": 0}, "nominal_atomic_percent": {"Al": 5.13, "Hf": 2.76, "La": 31.56, "O": 60.55}, "method": "One cell of this glass, which learned potentials quenched from the melt and DFT then relaxed. One cell's values scatter about the glass's. Springs kept the hot anions from pairing. So fast a quench leaves more disorder than a real glass has, and the composition may really crystallise or unmix. VASP then calculated the cells in r²SCAN+rVV10 at one k-point, without spin. A cell counts as relaxed if no force is over 0.15 eV/Å. A learned potential proposes how the ions follow a strain or a field, and directions in which it slides are pinned. That can leave one cell's modulus a fifth too high. The moduli are Voigt's averages, an upper bound. Neighbours are counted within 1.32 times the cation's usual distance to its three nearest anions, and their means are over the cations. The mean bond length averages each kind of bond's median. The formation energy is from the elements' crystals and molecules, whose runs had their own cutoff and k-meshes, with no correction. The electrons' responses are plain r²SCAN's. The spectrum is of independent electrons on a finer mesh, with the empty bands raised by HSE06's shift. Tauc's line is fitted where α is 30,000 to 200,000 per cm, and no gap is given where it ends well below the cells' lowest transitions. The index is at 633 nm, from ε∞ in a finite field, with that spectrum's dispersion.", "check_against_measurements": {"summary": "Against measurements on dense films and bulk glasses of oxides and oxynitrides, this method's mean error, and its root-mean-square error in a change, were: density 1% low and 5% (45 cases); Young's modulus 18% low and 21% (29 cases); index 1% high and 3% (34 cases); dielectric constant κ 3% low and 37% (76 cases); Tauc gap 13% low and 23% (31 cases, and 1 with no value). Over amorphous materials of all sorts, they were 1% high and 2% for 50 bond lengths, and 1% high and 13% for 53 coordination numbers. No formation energy or thermal conductivity was compared.", "properties": {"density": {"bar": "met", "least_change_taken_as_resolved": "12%"}, "Young's modulus": {"bar": "missed, with an error in a change of 21% (23% among films), against a bar of 11% and 64% for predicting no change", "least_change_taken_as_resolved": "26%"}, "refractive index": {"bar": "missed, with an error in a change of 4.1% among films, against a bar of 3.5% and 19% for predicting no change", "least_change_taken_as_resolved": "7%"}, "dielectric constant κ": {"bar": "missed, with an error in a change of 37% (45% among films), against a bar of 15% and 90% for predicting no change", "least_change_taken_as_resolved": "57%"}, "Tauc gap": {"bar": "missed, with an error in a change of 23%, against a bar of 9% and 39% for predicting no change", "least_change_taken_as_resolved": "26%"}, "mean bond length": {"bar": "missed, with an error in a change of 2.7% among films, against a bar of 2% and 22% for predicting no change", "least_change_taken_as_resolved": "4%"}, "mean coordination number": {"bar": "missed, with an error in a change of 13% (15% among films), against a bar of 10% and 69% for predicting no change", "least_change_taken_as_resolved": "17%"}}}, "known_limit": "In the comparison with measurements, five of nine films with much La or Zr had a calculated κ of 1.6 to 1.8 times the measured one, though two of LaLuO₃ had a third too little. So a rise in κ that comes from adding either may not be real.", "atoms_in_the_cell": {"Al": 5, "Hf": 3, "La": 31, "O": 60}, "density_g_per_cm3": 6.141, "youngs_modulus_gpa": 97.804, "mean_coordination": 6.179, "mean_bond_length_angstrom": 2.385, "formation_energy_ev_per_atom": -3.658, "static_dielectric_constant": 23.144, "refractive_index": 2.032, "tauc_gap_ev": 5.037, "bulk_modulus_gpa": 94.602, "shear_modulus_gpa": 36.832, "electronic_dielectric_constant": 4.005, "hse06_gap_between_levels_at_gamma_ev": 4.832, "failures": [], "structure_from_the_learned_potential": {"cubic_cell_side_angstrom": 11.709, "positions_angstrom": {"Al": [[7.189, 6.237, 3.229], [9.981, 5.175, 4.228], [3.766, 9.478, 5.914], [3.429, 5.508, 2.505], [4.479, 3.481, 11.641]], "Hf": [[5.929, 0.099, 4.133], [10.813, 1.881, 8.025], [11.371, 5.064, 7.306]], "La": [[2.108, 3.141, 9.495], [11.067, 1.468, 4.714], [7.908, 10.371, 0.603], [8.649, 2.553, 1.98], [1.257, 7.25, 3.863], [2.599, 0.064, 3.077], [4.647, 0.276, 11.67], [8.515, 9.017, 4.319], [10.248, 5.023, 10.525], [7.795, 3.37, 5.723], [1.904, 9.479, 0.102], [4.975, 9.135, 9.229], [7.559, 2.105, 10.056], [2.296, 7.173, 7.644], [5.186, 3.003, 2.974], [11.633, 9.696, 6.008], [4.945, 6.18, 5.327], [5.195, 8.764, 2.385], [10.744, 8.654, 9.742], [1.767, 11.24, 8.534], [5.053, 0.889, 7.449], [8.342, 6.948, 7.374], [2.141, 6.018, 11.153], [8.676, 11.37, 7.022], [5.674, 4.811, 8.525], [2.603, 3.191, 5.737], [6.975, 6.658, 11.215], [11.034, 10.472, 2.566], [0.417, 3.685, 1.953], [10.4, 7.153, 1.562], [10.985, 0.505, 11.313]], "O": [[0.744, 11.169, 4.273], [3.631, 10.183, 1.457], [1.153, 5.297, 8.796], [4.083, 4.5, 10.262], [9.397, 1.841, 6.471], [2.179, 8.746, 5.547], [6.059, 0.279, 9.661], [6.626, 7.559, 4.313], [10.279, 3.73, 8.628], [9.618, 3.455, 4.012], [0.92, 6.038, 6.077], [4.375, 10.31, 4.445], [0.496, 10.476, 10.276], [10.309, 6.482, 8.466], [0.593, 8.576, 1.949], [6.56, 2.706, 7.834], [3.307, 2.167, 11.421], [9.653, 11.083, 4.806], [4.264, 4.588, 1.284], [3.38, 10.692, 10.237], [6.554, 7.194, 8.937], [6.529, 6.785, 1.731], [0.322, 3.136, 6.717], [3.273, 7.712, 9.871], [9.965, 4.294, 1.047], [6.886, 10.443, 2.982], [6.625, 11.413, 6.005], [6.823, 5.37, 6.583], [4.545, 1.657, 5.058], [3.771, 10.527, 7.35], [1.852, 5.723, 1.81], [1.499, 2.288, 3.793], [4.49, 8.054, 6.737], [10.876, 8.447, 4.245], [9.448, 0.844, 9.124], [2.954, 1.794, 7.78], [7.668, 4.583, 10.159], [1.047, 11.393, 1.235], [11.44, 5.5, 3.343], [8.911, 6.323, 3.405], [8.535, 0.956, 0.237], [9.112, 9.03, 2.111], [3.584, 4.529, 3.972], [3.777, 7.084, 3.199], [0.756, 8.921, 8.073], [0.236, 7.29, 11.149], [11.501, 0.177, 7.037], [9.734, 5.31, 5.985], [9.2, 9.095, 6.951], [0.491, 1.488, 9.481], [7.114, 1.777, 3.808], [10.625, 1.417, 2.228], [9.951, 10.169, 11.497], [5.967, 2.607, 0.279], [4.823, 0.763, 2.452], [3.813, 4.953, 7.02], [0.767, 4.093, 11.367], [6.113, 9.089, 11.483], [9.165, 7.13, 11.226], [6.598, 4.695, 3.819]]}}, "structure_relaxed_by_dft": {"cubic_cell_side_angstrom": 11.708, "positions_angstrom": {"Al": [[7.186, 6.239, 3.229], [9.978, 5.176, 4.232], [3.76, 9.469, 5.91], [3.423, 5.515, 2.5], [4.495, 3.486, 11.643]], "Hf": [[5.926, 0.104, 4.135], [10.815, 1.889, 8.022], [11.378, 5.059, 7.292]], "La": [[2.104, 3.14, 9.498], [11.063, 1.467, 4.713], [7.909, 10.371, 0.601], [8.637, 2.563, 1.972], [1.254, 7.239, 3.87], [2.592, 0.072, 3.084], [4.657, 0.266, 11.67], [8.51, 9.013, 4.327], [10.31, 5.056, 10.507], [7.77, 3.346, 5.706], [1.897, 9.481, 0.107], [4.978, 9.135, 9.253], [7.561, 2.117, 10.039], [2.293, 7.169, 7.649], [5.172, 3.0, 2.977], [11.624, 9.693, 6.014], [4.935, 6.189, 5.318], [5.202, 8.771, 2.392], [10.745, 8.654, 9.725], [1.764, 11.247, 8.542], [5.045, 0.876, 7.444], [8.345, 6.928, 7.389], [2.152, 6.006, 11.167], [8.673, 11.384, 7.049], [5.665, 4.825, 8.511], [2.6, 3.21, 5.741], [6.978, 6.633, 11.208], [11.038, 10.473, 2.564], [0.407, 3.674, 1.961], [10.383, 7.15, 1.555], [10.988, 0.506, 11.314]], "O": [[0.747, 11.166, 4.276], [3.641, 10.177, 1.449], [1.151, 5.29, 8.8], [4.094, 4.5, 10.265], [9.389, 1.85, 6.479], [2.172, 8.735, 5.548], [6.085, 0.258, 9.637], [6.623, 7.555, 4.315], [10.288, 3.733, 8.635], [9.62, 3.456, 4.012], [0.949, 6.013, 6.069], [4.375, 10.314, 4.453], [0.492, 10.481, 10.276], [10.339, 6.491, 8.438], [0.584, 8.573, 1.945], [6.544, 2.7, 7.832], [3.334, 2.164, 11.419], [9.66, 11.057, 4.831], [4.26, 4.595, 1.282], [3.376, 10.707, 10.24], [6.543, 7.219, 8.936], [6.537, 6.796, 1.726], [0.327, 3.127, 6.714], [3.278, 7.705, 9.907], [9.949, 4.293, 1.024], [6.886, 10.446, 2.981], [6.63, 11.426, 6.004], [6.818, 5.361, 6.569], [4.546, 1.667, 5.057], [3.758, 10.519, 7.344], [1.844, 5.729, 1.814], [1.504, 2.28, 3.777], [4.481, 8.038, 6.725], [10.867, 8.415, 4.268], [9.437, 0.86, 9.115], [2.956, 1.796, 7.782], [7.643, 4.593, 10.117], [1.052, 11.403, 1.239], [11.437, 5.493, 3.348], [8.908, 6.321, 3.412], [8.546, 0.961, 0.231], [9.114, 9.028, 2.122], [3.569, 4.543, 3.97], [3.773, 7.094, 3.189], [0.773, 8.924, 8.081], [0.223, 7.247, 11.124], [11.486, 0.173, 7.045], [9.745, 5.302, 5.988], [9.197, 9.095, 7.021], [0.487, 1.492, 9.482], [7.111, 1.784, 3.806], [10.619, 1.413, 2.231], [9.958, 10.158, 11.513], [5.989, 2.624, 0.287], [4.832, 0.76, 2.448], [3.805, 4.956, 7.009], [0.774, 4.064, 11.376], [6.099, 9.119, 11.477], [9.15, 7.148, 11.196], [6.593, 4.691, 3.799]]}}, "run_times": ["melt and quench on the learned potential PET-MAD-S 1.6 (with VASP's single points, to correct its pressure), 6 runs (96 to 99 atoms): 6,601 to 13,458 s each on 4 vCPUs (AMD EPYC).", "r²SCAN+rVV10 relaxation in VASP, 6 runs (96 to 99 atoms): 644 to 2,535 s each on 16 vCPUs (AMD EPYC, Intel Xeon).", "r²SCAN response to a field in VASP, 4 runs (96 to 99 atoms): 1,674 to 3,567 s each on 16 vCPUs (AMD EPYC, Intel Xeon).", "r²SCAN+rVV10 force constants in VASP, 4 runs (96 to 99 atoms): 816 to 1,522 s each on 16 vCPUs (Intel Xeon).", "r²SCAN+rVV10 elastic constants in VASP, 6 runs (96 to 99 atoms): 1,346 to 3,901 s each on 16 vCPUs (AMD EPYC, Intel Xeon).", "HSE06 levels in VASP, 4 runs (96 to 99 atoms): 327 to 463 s each on 16 vCPUs (AMD EPYC, Intel Xeon).", "r²SCAN optical spectrum in VASP, 4 runs (96 to 99 atoms): 1,166 to 1,642 s each on 16 vCPUs (AMD EPYC, Intel Xeon)."]}